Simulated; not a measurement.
{"formula": "CaPt5Ga2", "space_group": "Immm", "property": "relaxed structure and formation energy", "method": {"name": "r²SCAN", "program": "our DFT code", "known_error": "On alloys and other crystals with few anions or none in our tests, it missed measured formation enthalpies by 0.05 eV per atom and volumes by 1.5% on average. Its competing phases and elements may have used any of our builds. Put on one zero, their energies agreed within 0.13 meV per atom in nine of ten, but about one magnetic run in fifty ended in another state."}, "notes": ["A learned potential took the relaxation's first steps, and DFT finished it. No distortion of lower symmetry was looked for, except any that an order of spins or orbitals brings, so the crystal may be unstable against one.", "The values with spin–orbit coupling rest on a further run, with no atom moved. All the others leave it out. In our tests on six compounds, our DFT code and VASP differed by 0.01 eV per atom on average in the coupling's effect on the formation energy.", "The hull is built from a list of measured and predicted phases of these elements, in the same method. Most of those were relaxed by a learned potential and then loosely by DFT, which in a few left the potential's cell as it was.", "In our tests the cohesive energies of 22 transition metals missed by 0.4 eV per atom on average, and a compound carries its elements' errors in proportion.", "The states at the Fermi level are averaged over about 0.1 eV.", "A label such as Pt1 counts that element's sites, in the structure's order.", "The formation energy is relative to fcc Ca, fcc Pt and α-Ga.", "Our list of phases has no other structure of this formula, so none was compared."], "structure": {"cell": {"a": 3.87, "b": 7.168, "c": 9.957}, "sites": [["Ca", "2a", 0, 0, 0], ["Pt", "2d", 0.5, 0, 0.5], ["Pt", "8l", 0, 0.1975, 0.3565], ["Ga", "4j", 0.5, 0, 0.252]], "relaxed_in": "r²SCAN", "before_relaxation": {"source": "a calculated one from the Alexandria database", "space_group": "Immm", "cell": {"a": 3.894, "b": 7.28, "c": 9.998}, "sites": [["Ca", "2a", 0, 0, 0], ["Pt", "2d", 0.5, 0, 0.5], ["Pt", "8l", 0, 0.1973, 0.3564], ["Ga", "4j", 0.5, 0, 0.2506]]}}, "values": {"formation_energy_eV_per_atom": -0.747, "energy_above_hull_meV_per_atom": 37, "cohesive_energy_eV_per_atom": 5.27, "band_gap_eV": 0.0, "states_at_fermi_level_per_eV_per_atom": 0.3, "unenhanced_sommerfeld_coefficient_mJ_per_K2_per_mol_of_atoms": 0.72, "density_g_per_cm3": 13.89, "volume_Å3_per_atom": 17.26, "magnetic_order": "none", "formation_energy_with_spin_orbit_eV_per_atom": -0.71, "band_gap_with_spin_orbit_eV": 0.0, "states_at_fermi_level_with_spin_orbit_per_eV_per_atom": 0.31, "dimensions_of_bonding": 3, "is_polar": false, "nearest_neighbours_Å": {"Pt–Ga": 2.42, "Ca–Ga": 3.17}, "neighbours": {"Ca": "4 Ga at 3.17 Å and 10 Pt (8 at 3.24 and 2 at 3.58 Å)", "Pt1": "2 Ga at 2.47 Å (180° apart), 8 Pt at 2.79 Å and 2 Ca at 3.58 Å", "Pt2": "3 Ga (1 at 2.42 and 2 at 2.61 Å), 6 Pt at 2.79 to 2.97 Å and 2 Ca at 3.24 Å", "Ga": "7 Pt (2 at 2.42, 1 at 2.47 and 4 at 2.61 Å) and 2 Ca at 3.17 Å"}, "shortest_distances_of_other_pairs_Å": {"Ca–Ca": 3.87, "Ga–Ga": 3.87}, "lowest_mixture_of_other_formulas": [{"formula": "Pt2Ga", "space_group": "Pnma", "share_of_atoms": 0.375, "formation_energy_eV_per_atom": -0.576, "structure_is_by_analogy": true}, {"formula": "CaPt6Ga4", "space_group": "P-6m2", "share_of_atoms": 0.344, "formation_energy_eV_per_atom": -0.813, "structure_is_from": "Alexandria"}, {"formula": "CaPt2", "space_group": "Fd-3m", "share_of_atoms": 0.281, "formation_energy_eV_per_atom": -1.024, "structure_is_from": "the Materials Project"}], "energy_above_that_mixture_meV_per_atom": 37}, "notes_on_the_results": {"notes": ["No lower state came from starting with parallel spins."]}, "run_times": {"relaxation_and_ground_state": ["The learned potential PET-MAD, first guess at the structure, which DFT may not use (8 atoms): 10 s on 4 vCPUs (Intel Xeon).", "Our DFT code, r²SCAN single point, 5 runs (8 atoms): from 9 s (72 k-points, spin-polarised) to 18 s (640 k-points) on 4 vCPUs (AMD EPYC), summing to 64 s.", "Our DFT code, r²SCAN relaxation, 2 runs (8 atoms): 10 s (288 k-points, 6 steps) and 12 s (640 k-points, 4 steps) on 16 vCPUs (AMD EPYC).", "Our DFT code, r²SCAN single point with band energies (8 atoms, 320 k-points, bands at 286 k-points): 15 s on 16 vCPUs (AMD EPYC).", "Our DFT code, r²SCAN single point with density of states (8 atoms, 135 k-points, 1,080-point k-mesh for the density of states): 21 s on 4 vCPUs (AMD EPYC).", "Our DFT code, r²SCAN+SOC single point with density of states (8 atoms, 135 k-points, 1,080-point k-mesh for the density of states): 29 s on 16 vCPUs (AMD EPYC).", "Together these used 24 vCPU-minutes."]}}